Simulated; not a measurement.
{"title": "Electromigration: the electrons' wind on dissolved Cu as it jumps into a vacancy of Rh", "method": "Plane-wave PAW DFT, at 570 eV with a Fermi–Dirac smearing of 0.1 eV and no spin–orbit coupling, in a cell of 64 sites at the cold lattice. r²SCAN relaxed this named jump's ends, from shaken starts, and its path, by a nudged elastic band of five images, and searched its start and top for lower electronic states. Other routes through the crystal weren't searched here. On a spline through that band, and with no further relaxation, 9 images (half of them by symmetry) gave self-consistent Hamiltonians on 5×5×5 k-points, which the program projected on s, p and d orbitals on 2×2×2. The highest energy is that of a parabola through the top three. The wind is from our own script, and not from that program. It sets each Hamiltonian into the infinite crystal, solves for the scattered waves at the Fermi level (broadened by 0.06 eV) to all orders, fills them as a current would with one relaxation time for all, and sums their work on the atom and its yielding neighbours. Between images it interpolates the Hamiltonians by a cubic, and takes more points of that wherever the force peaks. PBEsol, RPBE and LAK take the same path, scaled to each one's own volume of the crystal, and start from the same spin state. This is a jump in the bulk, whereas atoms in a thin line mostly move along its boundaries and faces. LAK's energies aren't given.", "our tests": "From cells of 64 sites to ones of 108 or 125, r²SCAN's K changed by 1 to 11% for the own atoms of Al, Cu and Mo, by 9 µΩ·cm (over half of a value near zero) for Rh's, and by 40% for Ni in NiAl. From about 100 sites to twice as many, it changed by 7% for that jump and by 4% for one of Al in CuAl2. Twice as many images changed it by 2% or less for Mn in Cu and Nb in Al3Nb, by 3 and 12 µΩ·cm (17% and nearly all, of values near zero) for Ir in IrAl and Rh in RhSi, and by 6 to 48% for Co in Cu, Rh, Ir, W and Co2Si, whose electronic state seems to switch on the way. A band of 11 images changed it by at most 5% in five crooked jumps, and twice the broadening raised Mo's by 11%. On unrelaxed jumps in PBEsol, a rough second route through the program's own linear response gave the force at the top within about 15% in Cu and Al and 35% in Mo. The single relaxation time is untested, and matters most where electrons and holes nearly cancel.", "lab check": "This method missed its lab check. Against 14 firmly measured effective charges times resistivities, nearly all in noble or simple metals, the main method had the wrong sign in 1 (sodium, whose cold cell distorted), and erred by a factor of 1.7 on average, with a wrong sign counted as tenfold. Against 14 less certain ones it had the wrong sign in 4, and the factor was 3.3. In transition metals its sign was wrong in 3 of 4. Most measurements include the direct force, and laboratories differ severalfold. We found none for Ru, Mo, Rh, Ir, W or a compound.", "host": {"formula": "Rh", "structure": "fcc", "space group": "Fm-3m (225)", "a, b and c in r²SCAN, Å": [3.802, 3.802, 3.802]}, "jump": {"sites": "from the Rh site to another", "length, Å": 2.69, "in units of a, b and c": [0.0, 0.5, 0.5]}, "result": {"about": "K is the current's work over the whole jump, divided by the jump's length, the charge e and the current density. It's negative where the atom is pushed along the electrons' flow, towards the anode, and K over the metal's resistivity is the wind's part of this jump's effective charge Z*. The field's direct force isn't in it. An element's measured Z* combines all the jumps that carry it through the crystal, and a solute's also has the flow of vacancies around it.", "the wind's coefficient K, in µΩ·cm, for a current along the jump": {"r²SCAN": 4, "PBEsol": 4, "RPBE": 5, "LAK": 4}, "K with the Fermi level 0.05 eV lower and higher, in r²SCAN": [4, 4], "direction": "The direction is uncertain, as a value lies within 20 µΩ·cm of zero or changes sign with the Fermi level. K's real sign may be the opposite, since this method often had the wrong sign against the few, uncertain measurements in transition metals.", "the size of its mean force at 10 MA/cm², in r²SCAN, eV/µm": 0.004, "the highest energy over the start, with no current, eV": {"r²SCAN": 0.85, "PBEsol": 0.94, "RPBE": 0.8}, "rates": {"about": "The common logarithm of (kT/h) exp(−E/kT), per second, for this jump once the vacancy is there, with the highest energy as E. The prefactor is assumed, so it may be a power of ten or two off. In our tests, larger cells changed such barriers by up to 7%, or by up to about 2.5 powers of ten at 105 °C.", "105 °C": {"r²SCAN": 1.6, "PBEsol": 0.4, "RPBE": 2.2}, "400 °C": {"r²SCAN": 6.8, "PBEsol": 6.1, "RPBE": 7.2}}}, "along the path, in r²SCAN": {"the atom's progress along the jump at each image, Å": [0.05, 0.36, 0.68, 1.01, 1.34, 1.68, 2.01, 2.33, 2.64], "energy at each image, eV": [0.0, 0.15, 0.47, 0.75, 0.85, 0.75, 0.47, 0.15, 0.0], "K in each stretch between images, µΩ·cm": [-24, 12, 20, 8, 8, 20, 12, -24], "its nearest atoms in r²SCAN, Å": {"at the start": ["4 Rh at 2.67", "2 Rh at 2.68", "4 Rh at 2.71", "1 Rh at 2.74"], "at the top": ["4 Rh at 2.44"]}, "the whole defect's resistivity, µΩ·cm per at.%": {"by our script, with Ziman's formula, along the jump": {"at the start": 4.5, "at the middle image": 4.73}, "at the start, as a mean over directions": {"by that formula": 5.02, "by the program's own solver, in r²SCAN": 4.91}}}, "series": ["The electrons' wind on dissolved Cu in conductors for wiring", "The electrons' wind on atoms that jump 2.69 Å into a vacancy of Rh"], "structures, in r²SCAN": {"crystal": {"primitive vectors, Å": [[0.0, 1.9011, 1.9011], [1.9011, 0.0, 1.9011], [1.9011, 1.9011, 0.0]], "atoms, Å": ["Rh 0 0 0"], "supercell, in primitive vectors": [[4, 0, 0], [0, 4, 0], [0, 0, 4]]}, "the jump's two sites, Å": [[0.0, 0.0, 0.0], [0.0, 1.9011, 1.9011]], "the atom and its nearest at the start, from its first site": ["Cu 0 0.035 0.036", "Rh 1.902 1.905 0.012", "Rh 1.903 0.012 1.905", "Rh -1.902 0.013 1.906", "Rh -1.903 1.906 0.013", "Rh 0 -1.88 1.904", "Rh 0 1.904 -1.88", "Rh -1.895 -0.001 -1.896", "Rh -1.896 -1.896 -0.001", "Rh 1.896 -0.001 -1.897", "Rh 1.896 -1.897 -0.001", "Rh 0 -1.899 -1.898", "Rh 0 0.016 3.778", "Rh 0 3.778 0.016", "Rh -3.791 0 -0.001", "Rh 3.791 -0.001 -0.001", "Rh 0 -3.791 0", "Rh 0 0 -3.791"], "the atom and its nearest at the top, from its first site": ["Cu 0 0.95 0.95", "Rh 2.009 1.926 -0.026", "Rh 2.01 -0.026 1.926", "Rh -2.009 -0.025 1.927", "Rh -2.01 1.927 -0.025", "Rh 0 -1.843 1.88", "Rh 0 3.744 0.021", "Rh 0 1.88 -1.844", "Rh 0 0.021 3.745", "Rh -1.884 -1.87 0.001", "Rh -1.884 0.001 -1.87", "Rh 1.884 3.771 1.9", "Rh 1.884 1.9 3.771", "Rh -1.884 1.901 3.772", "Rh -1.884 3.772 1.901", "Rh 1.884 0 -1.871", "Rh 1.884 -1.871 0", "Rh 0 3.771 3.77", "Rh 0 -1.87 -1.869"]}, "run_times": ["r²SCAN relaxation of the perfect crystal (1 atoms): 4 s on 8 vCPUs (AMD EPYC).", "r²SCAN relaxations and nudged elastic band in the DFT code (63 atoms): 3,330 s on 16 vCPUs (AMD EPYC).", "r²SCAN single points along a jump, with their models in local orbitals, in the DFT code (63 atoms): 1,301 s on 16 vCPUs (Intel Xeon 6975P-C).", "PBEsol stresses of the perfect crystal, for its volume, in the DFT code (1 atoms): 6 s on 8 vCPUs (AMD EPYC).", "PBEsol single points along a jump, with their models in local orbitals, in the DFT code (63 atoms): 910 s on 16 vCPUs (AMD EPYC).", "RPBE stresses of the perfect crystal, for its volume, in the DFT code (1 atoms): 6 s on 8 vCPUs (AMD EPYC).", "RPBE single points along a jump, with their models in local orbitals, in the DFT code (63 atoms): 940 s on 16 vCPUs (Intel Xeon).", "LAK stresses of the perfect crystal, for its volume, in the DFT code (1 atoms): 7 s on 8 vCPUs (AMD EPYC).", "LAK single points along a jump, with their models in local orbitals, in the DFT code (63 atoms): 1,558 s on 16 vCPUs (Intel Xeon).", "r²SCAN residual resistivity in the DFT code (63 atoms): 170 s on 16 vCPUs (AMD EPYC)."]}